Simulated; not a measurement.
{"formula": "La4Si2O7Se3", "space_group": "I4_1/amd", "property": "point defect", "of": {"defect": "Se vacancy", "site": ["Se", "4a", 0, 0.75, 0.125]}, "method": {"name": "HSE06 supercell at one k-point, with the atoms held where r²SCAN left them after a search in PBEsol, and corrected for its size", "program": "VASP 6.6.1, with our DFT code for the band gap and the permittivities, and pydefect 0.10.1 for the correction", "known_error": "Seven anion vacancies' levels were 0.5 eV from measured ones on average."}, "notes": ["The remaining notes are on the crystal's structure and ground state.", "The gap in r²SCAN is typically 20 to 30% too narrow, by our tests."], "caution": "Some of these results are doubtful; see the notes after them.", "structure": {"origin_choice": 2, "cell": {"a": 12.307, "c": 14.75}, "sites": [["La", "16g", 0.1719, 0.4219, 0.875], ["La", "16h", 0, 0.0094, 0.3343], ["Si", "16h", 0, 0.1266, 0.0944], ["O", "8e", 0, 0.25, 0.1376], ["O", "16h", 0, 0.0274, 0.1698], ["O", "32i", 0.1155, 0.1098, 0.0421], ["Se", "4a", 0, 0.75, 0.125], ["Se", "4b", 0, 0.25, 0.375], ["Se", "16f", 0.3529, 0, 0]], "relaxed_in": "r²SCAN", "starting_structure": "a calculated one from the Materials Project"}, "values": {"host_band_gap_eV": 3.33, "stable_charges": [2, 1, 0], "further_charges_may_be_stable": true, "transition_levels": [{"charges": "+2/+1", "above_valence_band_eV": 2.16, "below_conduction_band_eV": 1.17}, {"charges": "+1/0", "above_valence_band_eV": 2.89, "below_conduction_band_eV": 0.44}]}, "ground_state": {"method": "r²SCAN", "program": "our DFT code", "energy_above_hull_meV_per_atom": 0, "magnetic_order": "none"}, "notes_on_the_results": {"notes": ["Charges from +2 to 0 were calculated, in a supercell of 64 atoms whose images lie 11.4 Å apart. There, at one mean-value k-point, away from Γ, VASP relaxed seven defect structures with PBEsol, and then, with r²SCAN, the best at each charge that the defect held. A relaxation stops, often at its first step in the second functional, once it is predicted to gain under 4 meV more in the first or 8 meV in the second, and that gain is counted. One that runs out of steps may have up to 50 meV left. The size correction (after Kumagai and Oba) uses a static permittivity of 17.6 to 18.1 by axis. Of three sites it is on the one that is lowest at a charge of +2, by 0.81 and 0.99 eV in PBEsol. Its other charges were started only there, and on another site its levels may differ.", "VASP then ran HSE06 on three of the defect's structures and on the perfect cell, with the atoms held. Those are the states that were stable in r²SCAN or might become so, and the hybrid hasn't tested any other charge. The valence-band top is the perfect cell's highest level, moved by r²SCAN's step from its k-point to the true top, and the gap of 3.3 eV is HSE06's by our DFT code.", "As the Fermi level rises through the gap, the defect's charge goes from +2 to +1, then 0. (+2/+1) lies 2.16 eV above the valence-band top and 1.17 eV below the conduction-band bottom. (+1/0) lies 2.89 eV above the valence-band top and 0.44 eV below the conduction-band bottom. No negative state was found to be stable in the gap.", "Counting from the valence-band top, the study from r²SCAN's energies, in the same gap, has (+2/+1) at 2.01 eV; (+1/0) at 2.80 eV.", "At a charge of +2, its 4 nearest La (at first 2.99 Å away) move about 0.15 Å outwards, its 12 nearest O (at first 3.33 to 3.48 Å away) move about 0.15 Å inwards, and its 4 nearest Si (at first 3.57 Å away) move about 0.1 Å inwards. At a charge of +1, with one unpaired electron and 76% of the atoms' spin on four La, its 4 nearest La (at first 2.99 Å away) move about 0.05 Å outwards, its 12 nearest O (at first 3.33 to 3.48 Å away) move about 0.1 Å inwards, and its 4 nearest Si (at first 3.57 Å away) move about 0.05 Å inwards. At a charge of 0, its 4 nearest La (at first 2.99 Å away) move about 0.05 Å inwards, its 12 nearest O (at first 3.33 to 3.48 Å away) move about 0.05 Å inwards, and its 4 nearest Si (at first 3.57 Å away) move by under 0.05 Å on average.", "Much of the conduction-band bottom lies on La, whose 4f levels r²SCAN misplaces, so the defect's levels are less sure than usual. No run was made at a negative charge, since the search stops where PBEsol shows no level of the defect's own for more electrons, so such a state isn't ruled out.", "HSE06 often makes so wide a gap too narrow, by a few tenths of an eV or, in the widest, by over 2 eV, so levels may lie further from one edge or both than is given, and one just inside the true gap may be missed."]}, "run_times": {"this_property": ["Our DFT code, r²SCAN single point (64 atoms, 2×2×2 k-mesh): 23 s on 4 vCPUs (AMD EPYC).", "Our DFT code, HSE06 single point with band energies (64 atoms, 2×2×2 k-mesh, bands at 1 k-point): 14 min on 32 vCPUs (AMD EPYC).", "Our DFT code, r²SCAN single point with band energies (64 atoms, 16 k-points, bands at 4 k-points): 23 s on 16 vCPUs (AMD EPYC).", "Our DFT code, r²SCAN DFPT Γ-point phonons, permittivity and Born charges with their ground state (64 atoms, 16 k-points, further k-points of its own for the field's response): 5.2 min on 16 vCPUs (AMD EPYC).", "pydefect, finite-size charge corrections, 9 runs: 2 to 3 s each on 4 vCPUs (AMD EPYC), summing to 22 s.", "Its runs, timed or not, include those on the perfect crystal, and the semilocal search for the defect's structures."]}}